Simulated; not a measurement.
{"formula": "KAgPaTe3", "space_group": "Cmcm", "property": "electric field gradients and quadrupole couplings", "method": {"name": "r²SCAN+rVV10", "program": "dft", "known_error": "In our tests on 74 crystals, none a known magnet or with a U, 83 quadrupole couplings lay typically 10% from the measured ones, but small ones can be far off, and in four salts with nearly degenerate d orbitals Fe's Mössbauer splittings were mostly 1.6 to 3 times too large."}, "notes": ["The gradients are for atoms at rest. Vzz is the tensor's principal value of largest size. A coupling is the size of eQVzz/h, for the isotope's tabulated quadrupole moment Q (Stone, IAEA, INDC(NDS)-0833, 2021). A site's number counts its element's sites in the structure's order.", "Spin–orbit coupling is left out, which can move the gradients at and beside Pa and Te. In our tests it moved some heavy elements' by next to nothing, and Bi's in Bi₂Se₃ by over half.", "The gradients are those of the magnetic state, whose order, uneven filling of the orbitals or slight distortion can give a site a gradient or an asymmetry that the structure's symmetry forbids. Where it makes a site's atoms differ, the largest is given. An NQR line leaves out the hyperfine field of that order, which would split it.", "The remaining notes are on the crystal's structure and ground state.", "Few compounds of Pa have been made, so a missing competing phase is likelier than usual.", "A partly filled 5f shell has several states in r²SCAN, and a calculation can end in one that is up to 0.1 eV per atom above the lowest, with another gap and another ranking of the magnetic orders.", "With moments on an open 5f shell, the gap in r²SCAN+rVV10 was typically one to two thirds of HSE06's in our tests, both without spin–orbit coupling, which may narrow them.", "With spin–orbit coupling a gap in r²SCAN+rVV10 is usually too narrow, so it needn't be nearer the real one than the gap without.", "r²SCAN+rVV10 can choose the wrong magnetic order, or give one to a crystal that really has none."], "caution": "Some of these results are doubtful; see the notes after them.", "values": {"sites": {"K": {"Vzz_1e21_V_per_m2": 0.139, "asymmetry": 0.95, "Vzz_axis": "along c", "isotope": "39K", "quadrupole_coupling_size_MHz": 0.202, "highest_NQR_line_MHz": 0.115}, "Ag": {"Vzz_1e21_V_per_m2": -1.6, "asymmetry": 0.06}, "Pa": {"Vzz_1e21_V_per_m2": null}, "Te1": {"Vzz_1e21_V_per_m2": -9.37, "asymmetry": 0.94}, "Te2": {"Vzz_1e21_V_per_m2": 16.1, "asymmetry": 0.12}}}, "structure": {"cell": {"a": 4.473, "b": 15.305, "c": 11.553}, "sites": [["K", "4c", 0, 0.2458, 0.25], ["Ag", "4c", 0, 0.5348, 0.25], ["Pa", "4a", 0, 0, 0], ["Te", "4c", 0, 0.9237, 0.25], ["Te", "8f", 0, 0.3641, 0.5505]], "relaxed_in": "r²SCAN+rVV10", "starting_structure": "a calculated one from the Open Quantum Materials Database"}, "ground_state": {"method": "r²SCAN+rVV10", "program": "dft", "energy_above_hull_meV_per_atom": 0, "magnetic_order": "antiferromagnetic"}, "notes_on_the_results": {"notes": ["In 10²¹ V/m², Vzz comes out as +7.87 (asymmetry 0.16) at Pa. That isn't given as a value, since the f shell may be partly filled, and this calculation can't be relied on for which of its orbitals are filled.", "Where the asymmetry is near 1, Vzz's sign and axis say little.", "The remaining notes are on the crystal's structure and ground state.", "The ground state's moments on protactinium are the spins alone, without the orbital moments that spin–orbit coupling brings. The real moments on protactinium, and their order, may be quite different, or they may vanish.", "The ground state's band edges weren't searched for again with spin–orbit coupling, so its gap with that may be too wide."]}, "run_times": {"this_property": ["r²SCAN+rVV10 single point with electric field gradients (24 atoms, 60 k-points, spin-polarised): 18 min on 32 vCPUs (Intel Xeon)."]}}